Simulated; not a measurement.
{"formula": "Ag2HgGeTeS3", "space_group": "Cm", "property": "lattice thermal conductivity", "of": {"temperature_K": 600}, "method": {"name": "the phonons' Boltzmann equation with three-phonon, four-phonon and isotope scattering, and wave-like tunnelling between branches, on forces from r²SCAN+rVV10", "program": "The DFT code, phono3py 4.13 and FourPhonon 1.3, with our own scripts for the force constants", "known_error": "In our tests near 300 K, some in PBEsol, crystals that were too anharmonic for this method or had imaginary modes came out at 0.3 to 4 times the measured value."}, "notes": ["Te and S are ordered here on sites with like surroundings, over which a real sample may mix them at random. The conductivity is the ordered model's. Scattering by disorder is left out, so the disordered alloy's may be several times lower, above all where it mixes unlike masses.", "Wavevectors q are in the reciprocal axes of the conventional cell.", "The values leave out spin–orbit coupling.", "The remaining notes are on the crystal's structure and ground state.", "r²SCAN+rVV10 puts Cu's and Ag's filled d levels too high, so such a compound's gap is typically 0.6 to 1.1 eV too narrow, and can close."], "caution": "Some of these results are doubtful; see the notes after them.", "values": {"conductivity_W_per_m_K": null}, "structure": {"cell": {"a": 8.299, "b": 7.956, "c": 7.139, "beta": 124.1}, "sites": [["Ag", "4b", 0, 0.1998, 0], ["Hg", "2a", 0.4423, 0, 0.477], ["Ge", "2a", 0.9406, 0, 0.4612], ["Te", "2a", 0.3139, 0, 0.7557], ["S", "2a", 0.8216, 0, 0.6726], ["S", "4b", 0.3535, 0.2756, 0.2332]], "relaxed_in": "r²SCAN+rVV10", "starting_structure": "a calculated one from the Open Quantum Materials Database"}, "ground_state": {"method": "r²SCAN+rVV10", "program": "dft", "energy_above_hull_meV_per_atom": 41, "magnetic_order": "none"}, "notes_on_the_results": {"notes": ["The conductivity isn't settled, since in displacements as large as thermal motion's at 600 K the cubic forces are 34.0% of the harmonic ones, and we trust force constants of the lattice at rest only up to 30%. The fitted force constants give no imaginary phonon.", "Its phonons' widths are on average 28.7% of their frequencies, counting none as over 100%, where we trust this perturbation theory only up to 8%. Without four-phonon scattering, whose calculated rates are unsure once they are so high, the mean width would be 13.3%. The solution itself came to 0.28 W/(m K), as a mean over directions. That and the figures below may be far off, and count as no values. In our tests, crystals that were too anharmonic mostly came out at 0.4 to 0.9 times their measured conductivities, but CuI at 4 times. The force constants were fitted to the forces in 178 randomly displaced supercells, without the long-range forces of Born charges, for which the crystal's gap in r²SCAN+rVV10 is too narrow.", "By direction, the solution came to 0.29 W/(m K) along a, 0.29 along b and 0.27 along c.", "The heat capacity is 1.67 MJ/(m³ K). In displacements as large as classical thermal motion's, the cubic forces are 34% of the harmonic ones. The strongest bonds set that figure, which says little of a loosely held atom. Over all the modes, most of which carry little heat, the phonons' widths are on average 28.7% of their frequencies, and would be 13.3% without four-phonon scattering. Four-phonon collisions make 57% of the scattering of those that carry the heat.", "Half of the heat is carried by phonons below 23 cm⁻¹, and nine tenths below 212, in a spectrum that reaches 384 and whose widest gap runs from 281 to 336. Half is carried by free paths of over 0.82 nm, in modes that hold 0.85% of the heat capacity. Half is carried by phonons that are faster than 1.1 km/s, and half by those that live longer than 0.85 ps. These medians follow whichever modes still carry the heat, so more scattering can raise them.", "By frequency, in steps of 50 cm⁻¹ from zero, the shares of the heat are 72, 11, 5, 1, 5, 1 and 2%, with 3% above 350. By branch, counted from the lowest at each wavevector, the first 6 carry 22, 19, 7, 16, 4 and 3%, and the other 18 together 29%.", "These are the 8 modes with the largest shares of the heat on this mesh of 1,458 wavevectors, each with its number of equivalent wavevectors, its frequency, speed and lifetime, and their joint share: branch 4 at q = (1/9, 0, 0), ×2, 19 cm⁻¹, 3.4 km/s, 3.4 ps, 3.2%; branch 2 at q = (0, 1/9, 0), ×2, 6 cm⁻¹, 1.4 km/s, 20 ps, 3.0%; branch 1 at q = (0, 0, 1/9), ×2, 11 cm⁻¹, 1.6 km/s, 12 ps, 2.6%; branch 4 at q = (1/9, 1/9, 0), ×4, 23 cm⁻¹, 2.7 km/s, 2.5 ps, 2.5%; branch 1 at q = (0, 1/9, 0), ×2, 5 cm⁻¹, 1.1 km/s, 28 ps, 2.4%; branch 1 at q = (1/9, 1/9, −1/9), ×4, 9 cm⁻¹, 1.5 km/s, 7.9 ps, 2.4%; branch 4 at q = (1/9, 0, −1/9), ×2, 19 cm⁻¹, 3.0 km/s, 3.0 ps, 2.3%; branch 2 at q = (1/9, 0, 0), ×2, 9 cm⁻¹, 1.7 km/s, 9.5 ps, 2.3%. The modes nearest Γ also stand for the longer waves that the mesh misses, so their shares, and those of the lowest frequencies, depend on the mesh. The four-phonon rates are sampled at random, so the lifetime and share of a mode that is scattered mostly that way can be far off.", "It would be 43% higher without four-phonon scattering, the same with one isotope of each element, and the same by relaxation times, which treat every collision as resisting the flow. Tunnelling between modes gives 77% of it, or 0.22 W/(m K), which is left out of the shares of the heat above. Our own correction for the longest sound waves, which phono3py's mesh samples poorly, gives 3% of the conductivity. In grains of 100 nm, whose walls scatter every phonon, it is 0.28 W/(m K), or 100% as much. Of the heat in those grains, tunnelling aside, half is carried below 24 cm⁻¹ and nine tenths below 215, and the lowest three branches carry 46%. With the bulk crystal's tunnelling, the conductivity within such a grain is 0.28 W/(m K) along a, 0.28 along b and 0.27 along c. Tunnelling isn't calculated again for the mean values without four-phonon scattering, with one isotope of each element and in grains, but is held at 0.22 W/(m K).", "By the fitted force constants, the lowest optical mode at Γ is 15 cm⁻¹, moving the atoms mostly along b, with 50% of its kinetic energy on Hg, 33% on Ag and 10% on Te; and the lowest mode of the waves that double the cell, at q = (0, 0, 1/2), is 18 cm⁻¹, moving the atoms mostly along b, with 53% of its kinetic energy on Hg, 30% on Ag and 11% on Te. Under 40 cm⁻¹ the fit can be off by tens of cm⁻¹, and can hide a weak instability.", "At 600 K its phonons are strongly damped. Heat then also shifts their frequencies, which is left out, and can change the value by a third or more.", "A separate calculation of its harmonic spectrum, by frozen waves, found no imaginary mode at its own wavevectors."]}, "run_times": {"this_property": ["Drawing of randomly displaced supercells: 1 s on 4 vCPUs (Intel Xeon).", "r²SCAN+rVV10 single point, 182 runs: from 15 s (24 atoms, 36 k-points) to 70 s (40 atoms, 60 k-points) on 16 vCPUs (AMD EPYC), summing to 89 min.", "phono3py and FourPhonon, phonon Boltzmann transport with three-phonon scattering and randomly sampled four-phonon processes, after a fit of force constants to given forces (8 atoms, 1,458 three-phonon q-points): 6.0 min on 16 vCPUs (AMD EPYC).", "Together these used 25 vCPU-hours."]}}